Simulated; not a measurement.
{"formula": "CaAg2F8", "space_group": "I422", "property": "effective masses", "method": {"name": "r²SCAN without spin–orbit coupling or phonons, as the bare bands' conductivity masses, averaged over each edge's carriers at 300 K", "program": "The DFT code and BoltzTraP2 26.3.1"}, "notes": ["A carrier's mass is the harmonic mean over directions.", "The distance to the next band is the least at one k-point, among the states within 0.1 eV of the edge.", "Coordinates of k are in the reciprocal axes of the conventional cell.", "The remaining notes are on the crystal's structure and ground state.", "In our tests on oxides and fluorides of Cu or Ag that is beyond divalent, the gap in r²SCAN was typically 45 to 65% narrower than HSE06's, which may itself be too wide."], "caution": "Some of these results are doubtful; see the notes after them.", "structure": {"cell": {"a": 5.5, "c": 10.569}, "sites": [["Ag", "4d", 0, 0.5, 0.25], ["Ca", "2a", 0, 0, 0], ["F", "16k", 0.1873, 0.3293, 0.6243]], "relaxed_in": "r²SCAN", "starting_structure": "a calculated one from the Open Quantum Materials Database"}, "values": {"electron_mass_mₑ": 3.0, "electron_masses_by_direction_mₑ": {"in the ab plane": 5.7, "along c": 1.6}, "electron_density_of_states_mass_mₑ": 5.8, "effective_density_of_conduction_states_at_300_K_per_cm3": 3.5e+20, "conduction_bottom_at": "zone-boundary point k = (0.5, 0.5, 0)", "distance_to_the_next_conduction_band_eV": 0.06, "hole_mass_mₑ": 3.4, "hole_masses_by_direction_mₑ": {"in the ab plane": 2.7, "along c": 8.2}, "hole_density_of_states_mass_mₑ": 3.8, "effective_density_of_valence_states_at_300_K_per_cm3": 1.8e+20, "valence_top_at": "zone-boundary point k = (0, 0, 1)", "distance_to_the_next_valence_band_eV": 0.09}, "ground_state": {"method": "r²SCAN", "program": "dft", "energy_above_hull_meV_per_atom": 6, "magnetic_order": "none"}, "notes_on_the_results": {"notes": ["The gap of these bands, 1.80 eV, is well under HSE06's with spin–orbit coupling, 3.40, so their edges may be other states than the real ones, or have other shapes.", "The remaining notes are on the crystal's structure and ground state.", "The crystal lies 6 meV per atom above another structure of this formula, one built by analogy with a form of HgAu₂F₈, in space group P4/mcc."], "on_the_method": {"known_error": "We have no test on bands as narrow as its electrons' and holes', whose masses depend strongly on the functional, and whose real carriers often hop as small polarons."}}, "run_times": {"this_property": ["r²SCAN single point with band energies, 2 runs (11 atoms, 75 k-points): 10 s (bands at 46 k-points) and 13 s (bands at 59 k-points) on 4 vCPUs (AMD EPYC).", "r²SCAN single point with band energies, 3 runs (11 atoms, 75 k-points): from 18 s (bands at 269 k-points) to 21 s (bands at 320 k-points) on 16 vCPUs (AMD EPYC), summing to 58 s.", "BoltzTraP2, band interpolation and Boltzmann transport (11 atoms, 5 bands, 334 irreducible k-points): 6 s on 4 vCPUs (AMD EPYC).", "Together these used 17 vCPU-minutes."]}}